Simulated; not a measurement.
{"formula": "Ca5Si2O8(CO3)", "space_group": "P2_1/c", "property": "point defect", "of": {"defect": "interstitial H"}, "method": {"name": "r²SCAN supercell at one k-point, searched from several starting structures in PBEsol, corrected for its size, and set against HSE06's band edges", "program": "VASP 6.6.1, with our DFT code for the band edges and the permittivity, and pydefect 0.10.1 for the correction", "known_error": "Hydrogen's levels were 0.07 eV from measured ones on average in eight semiconductors, though in wide gaps it came out deep where a shallow state is also seen; formation energies were 0.5 eV off for Schottky and Frenkel pairs, nearly all in halides, and a like calculation of neutral oxygen vacancies was 0.8 eV off."}, "notes": ["Charges from +1 to −1 were calculated, in a supercell of 152 atoms whose images lie 12.4 Å apart. There, at one mean-value k-point, away from Γ, VASP relaxed eleven defect structures with PBEsol, and then, with r²SCAN, the best at each charge that the defect held. A relaxation stops, often at its first step in the second functional, once it is predicted to gain under 4 meV more in the first or 8 meV in the second, and that gain is counted. One that runs out of steps may have up to 50 meV left. The size correction (after Kumagai and Oba) uses a static permittivity of 8.6 to 11.8 by axis.", "Only its likeliest places were calculated, so a lower one may have been missed. Only the nearest neighbours are listed, so longer bonds may be left out. HSE06 often makes so wide a gap too narrow, by a few tenths of an eV or, in the widest, by over 2 eV, so levels may lie further from one edge or both than is given, and one just inside the true gap may be missed. The edges' error also passes into the formation energies of charged states, and of those with a shallow or localised carrier.", "The remaining notes are on the crystal's structure and ground state.", "The gap in r²SCAN is typically 20 to 30% too narrow, by our tests."], "caution": "Some of these results are doubtful; see the notes after them.", "values": {"host_band_gap_eV": 6.39, "stable_charges": [1, -1], "further_charges_may_be_stable": true, "transition_levels": [{"charges": "+1/-1", "above_valence_band_eV": 4.05, "below_conduction_band_eV": 2.34}], "formation_energy_with_fermi_level_at_valence_band_top_eV": {"+1": -1.96, "-1": 6.15}, "formation_energy_with_fermi_level_in_mid_gap_eV": 1.24, "growth_for_these_energies": {"favours_the_defect": "most", "chemical_potentials_from_elements_at_0_K_eV": {"H": -0.71}, "in_equilibrium_with": ["H₂ gas at 1000 K and 1 bar"]}}, "structure": {"cell": {"a": 14.145, "b": 6.687, "c": 10.456, "beta": 101.35}, "sites": [["Ca", "4e", 0.0445, 0.0608, 0.2602], ["Ca", "4e", 0.111, 0.7418, 0.0323], ["Ca", "4e", 0.3262, 0.0082, 0.1333], ["Ca", "4e", 0.3308, 0.0086, 0.5458], ["Ca", "4e", 0.4264, 0.6599, 0.3595], ["Si", "4e", 0.1044, 0.2497, 0.0266], ["Si", "4e", 0.4434, 0.223, 0.3666], ["C", "4e", 0.2196, 0.6994, 0.3114], ["O", "4e", 0.0305, 0.1617, 0.8991], ["O", "4e", 0.0337, 0.1523, 0.6162], ["O", "4e", 0.1288, 0.7181, 0.2924], ["O", "4e", 0.1653, 0.0686, 0.1095], ["O", "4e", 0.17, 0.0766, 0.4769], ["O", "4e", 0.2638, 0.6974, 0.2141], ["O", "4e", 0.2703, 0.688, 0.4289], ["O", "4e", 0.3887, 0.1667, 0.7349], ["O", "4e", 0.4031, 0.505, 0.8607], ["O", "4e", 0.418, 0.1641, 0.9948], ["O", "4e", 0.4406, 0.7415, 0.1265]], "relaxed_in": "r²SCAN", "starting_structure": "a measured one from the Crystallography Open Database"}, "ground_state": {"method": "r²SCAN", "program": "our DFT code", "energy_above_hull_meV_per_atom": 0, "magnetic_order": "none"}, "notes_on_the_results": {"notes": ["Aligned by the mean electrostatic potential, HSE06's valence-band top lies 0.78 eV below r²SCAN's, and its conduction-band bottom 0.29 eV above r²SCAN's, whose gap is 5.32 eV with the supercell's settings. Unless it is said below, a deep level stays put while those edges move, so its depth changes by that edge's shift.", "The level (+1/−1) takes more than one electron at once, but there the charge 0 lies 0.06 eV higher with its electron self-trapped (and its self-interaction taken out), so near that a negative U isn't shown.", "At a charge of +1, it has 1 O at 0.99 Å. At a charge of −1, it has 3 Ca at 2.24 to 2.46 Å, 3 O at 2.50 to 2.58 Å and 1 C at 2.62 Å.", "The following capture's numbers are only for information, and aren't settled, since one of its two states is never stable. At a charge of 0 the defect can capture a hole from the valence-band top, which frees 4.11 eV. The atoms then move, by 2.8 amu^½ Å in mass-weighted distance, and give 2.45 eV to phonons, so the emission peaks at 1.66 eV. Of that relaxation, 0.33 eV is the correction for the cell's size, mostly for the ions' polarisation beyond it. The motion and its forces are only those within the cell. By the forces that set off that motion, the phonons' mean energy is 94 meV, and so the Huang–Rhys factor is 26. That makes the band 1.13 eV wide at half its height in the cold, and 1.16 eV at 300 K. The two states' parabolas cross 0.28 eV up, which is the classical barrier to capture without light. Any error in HSE06's gap passes into these energies. This capture is at the level (+1/0), 4.11 eV above the valence-band top and 2.28 eV below the conduction-band bottom. That isn't among the levels above, since the state at a charge of 0 misses being stable by 0.06 eV where it comes nearest. In that state the electron traps itself. 40% of its orbital is on one C, with 49% in all on three O nearby. The C's 3 bonds to O, of 1.29 Å, lengthen by 0.08 Å. The C moves 0.30 Å out of the plane of those three.", "With the Fermi level at the valence-band top, the formation energy is 2.15 eV at a charge of 0. By these runs that charge is never stable.", "H₂ is taken as no richer than at 1000 K and 1 bar, and all else is at 0 K. Steam and hydrogen's other gaseous compounds are counted only as solids at 0 K, so in a crystal that hydrogen reduces easily the true formation energy is higher. With the Fermi level less than 1.96 eV above the valence-band top, or less than 0.24 eV below the conduction-band bottom, its energy is below zero, so it would form until it had pushed the Fermi level back."]}, "run_times": {"this_property": ["Our DFT code, r²SCAN single point (76 atoms, 12 k-points): 11 s on 16 vCPUs (AMD EPYC).", "Our DFT code, HSE06 single point with band energies (76 atoms, 9 k-points, bands at 1 k-point): 6.3 min on 32 vCPUs (AMD EPYC).", "Our DFT code, r²SCAN single point with band energies (76 atoms, 30 k-points, bands at 4 k-points): 28 s on 16 vCPUs (AMD EPYC).", "Our DFT code, r²SCAN DFPT Γ-point phonons, permittivity and Born charges with their ground state (76 atoms, 12 k-points, further k-points of its own for the field's response): 6.1 min on 16 vCPUs (AMD EPYC).", "pydefect, finite-size charge corrections, 19 runs: 2 to 5 s each on 4 vCPUs (AMD EPYC), summing to 56 s.", "Its runs, timed or not, include those on the perfect crystal, and any on an element, but not those behind its hull of competing phases."]}}